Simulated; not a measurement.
{"material": "amorphous SiO₂/largely crystalline HfO₂ with an oxide layer of 50% Ca and 50% Sr", "family": "dipole layers between amorphous silica and largely crystalline hafnia", "design": {"dopant": "Sr", "codopant": "Ca", "share": 50}, "added_cations_1e14_per_cm2": {"Ca": 3.63, "Sr": 3.63}, "method": "Learned potentials made this structure. NEP89 quenched the two films, and PET-MAD relaxed them, and then, with every mass set to 25 u, melted the middle of the stack at 5000 K, held it at 3200 K for 4.5 ps, cooled it to 1400 K in 9 ps and then to 100 K, and relaxed it. r²SCAN at 500 eV (PAW, Γ point, dipole correction) then relaxed it for up to 12 steps, towards 0.12 eV/Å. Atoms tagged 0 stayed where the potentials put them, and those tagged 2 moved as one body. The undoped stacks' and crystalline oxides' values were calculated beforehand in the DFT code, with the same PAW files. A threshold shift is the vacuum step of a blank, which is the same stack with a layer of HfO₂, less this stack's.", "check_against_measurements": "This method missed its check: for six elements, differences between mean shifts were 0.32 V off, where 0.25 was allowed and predicting no change gives 0.44. That supports a large change's direction, and not its size. The other quantities are unchecked. No measured shift was compared for Ca. Measured with Sr alone, in other stacks: the most negative of five caps of unknown dose (Kirsch et al., Applied Physics Letters, 2008), whose shifts were 0.25 to 0.6 V in size (Sivasubramani et al., VLSI Symposium 2007).", "limits": "There is no silicon channel, gate metal or fixed charge, and the layer was put at the interface by hand. The potentials have no explicit long-range electrostatics. PET-MAD's energies favour large dipoles more than r²SCAN's do, so it probably exaggerates differences between layers. The slab's free faces can set its gap. The melt's height is fixed by an assumed volume for each oxide, which the added thickness mostly repeats.", "note": "This is one small glass. Its step scatters from glass to glass by 0.6 to 1.2 V, depending on the layer, so only the mean of many is a prediction. A state's shares are as the DFT code divides it among the atoms, and another division would give other shares.", "zero_of_the_shifts": "The blank only adds HfO₂ to HfO₂, which should shift nothing, yet its vacuum step lies 0.26 ± 0.05 V from that of the stack with no layer, for an unknown cause. So the zero of these shifts is unsure by about that much, and those from the blank were mostly more negative than the measured ones.", "threshold_shift_of_all_cells_V": {"mean": -1.178, "standard_error": 0.075, "cells": 127, "mean_from_the_stack_with_no_layer": -0.917}, "r2SCAN": {"vacuum_step_hafnia_less_silica_eV": -1.313, "slab_gap_eV": 4.182, "highest_filled_state_shares": {"Si": 0.0, "O": 0.94, "Hf": 0.05, "Sr": 0.0, "Ca": 0.01}, "lowest_empty_state_shares": {"Si": 0.0, "O": 0.5, "Hf": 0.46, "Sr": 0.02, "Ca": 0.01}, "threshold_shift_V": -0.23, "largest_force_left_eV_per_angstrom": 0.05, "dopants": {"Ca": {"effective_coordination_number": 5.15, "oxygen_bond_angstrom": 2.317, "share_of_its_oxygens_on_Si": 0.25, "share_of_its_oxygens_on_Hf": 0.8}, "Sr": {"effective_coordination_number": 4.96, "oxygen_bond_angstrom": 2.546, "share_of_its_oxygens_on_Si": 0.37, "share_of_its_oxygens_on_Hf": 0.79}}, "Si_O_Si_bridges": 43, "oxygens_on_one_Si": 10, "O_O_bonds": 0}, "structure_from_the_learned_potentials": {"cell_angstrom": [10.5, 10.5, 29.0], "elements": "Si O Si Si Si O O O O Si O O Si O O O O O Si O O Si O O Si Si O Si O Si O O O O Si O O Si O Si O O O Si Si O Si Si Si O Si O O O Si O O O O O O O O Si O O O O O Si O O Hf O Hf O O O O O O Hf O O O Hf Hf O Hf O O Hf Hf Hf O O Hf O Hf O O Hf Hf Hf O Hf O O O Hf O O Hf Hf Hf O O O O O O Hf O O Hf O O O O O O O O O O Hf O O Hf Hf O O O O Sr Ca O O Ca O O Ca Sr O O O Sr O Ca Sr", "tags": "0000100111000100000111001101100111011011100001101100001110011011110010002212121222122121222221112111211221222211221221211221112222211111121111111111111111111111", "positions_angstrom": [[8.664, 9.329, 6.32], [10.185, 8.838, 6.259], [7.684, 6.596, 6.173], [7.259, 2.282, 8.599], [8.739, 9.007, 11.113], [2.057, 10.131, 6.241], [5.978, 1.662, 7.805], [2.589, 5.423, 11.353], [4.132, 7.391, 12.077], [2.801, 2.383, 9.158], [9.453, 3.037, 5.326], [3.985, 9.291, 7.716], [4.941, 5.082, 6.346], [1.864, 10.277, 10.409], [10.035, 4.465, 7.575], [1.264, 8.725, 8.305], [8.048, 9.364, 7.84], [1.68, 3.224, 8.372], [7.469, 8.053, 8.64], [4.61, 9.749, 13.104], [3.548, 7.287, 9.519], [5.229, 8.694, 12.037], [6.226, 5.941, 5.83], [8.746, 0.332, 5.71], [5.258, 4.371, 9.261], [3.812, 6.376, 10.852], [8.416, 2.32, 7.484], [8.492, 1.399, 11.369], [4.191, 3.171, 9.364], [5.539, 1.998, 6.26], [4.389, 0.881, 5.989], [0.161, 5.92, 12.401], [9.88, 9.464, 10.047], [7.75, 1.566, 9.942], [3.386, 0.126, 7.031], [2.246, 2.252, 10.655], [0.428, 4.866, 10.021], [2.026, 5.938, 6.194], [8.158, 10.355, 11.766], [5.546, 6.809, 16.11], [6.752, 3.758, 9.129], [6.88, 1.986, 5.337], [7.811, 8.13, 5.572], [4.512, 8.522, 9.018], [0.859, 4.606, 8.489], [10.09, 1.64, 11.159], [1.079, 1.955, 11.717], [1.22, 8.806, 6.683], [1.067, 4.905, 11.5], [5.072, 5.367, 10.545], [9.922, 4.499, 5.946], [8.8, 5.603, 5.551], [1.813, 5.718, 7.795], [5.887, 7.891, 8.499], [0.427, 7.511, 12.362], [0.926, 3.527, 12.347], [6.651, 8.141, 12.428], [4.932, 5.23, 7.95], [3.539, 5.602, 5.728], [1.179, 7.894, 10.977], [1.56, 1.156, 13.013], [0.9, 5.006, 5.43], [4.912, 9.265, 10.462], [0.954, 9.139, 9.841], [7.878, 8.001, 10.185], [3.99, 6.49, 15.724], [4.967, 3.49, 6.036], [1.839, 7.519, 5.941], [1.337, 8.002, 13.618], [8.409, 1.913, 5.913], [7.998, 6.759, 7.788], [3.024, 1.074, 8.274], [6.214, 5.241, 22.148], [7.326, 3.491, 21.857], [4.697, 0.293, 19.545], [10.048, 10.489, 21.66], [1.339, 5.268, 15.21], [7.657, 1.742, 23.671], [5.626, 0.113, 17.773], [4.848, 1.738, 23.623], [10.046, 3.484, 21.656], [3.55, 10.488, 23.246], [2.976, 10.342, 18.613], [2.078, 10.488, 21.854], [7.328, 10.493, 21.858], [1.771, 8.81, 18.064], [0.963, 1.738, 22.137], [3.728, 5.019, 19.01], [0.964, 8.738, 22.139], [2.406, 8.739, 23.669], [2.405, 1.741, 23.663], [8.802, 3.488, 23.244], [0.964, 5.237, 22.138], [2.617, 3.654, 19.774], [2.906, 1.93, 16.079], [0.631, 0.048, 17.502], [6.215, 8.742, 22.146], [5.742, 8.767, 19.766], [9.998, 5.626, 15.933], [8.721, 4.952, 20.008], [4.798, 10.491, 21.663], [4.609, 6.719, 19.58], [2.15, 7.183, 15.362], [8.802, 10.491, 23.246], [7.659, 5.24, 23.674], [2.029, 1.474, 17.772], [10.1, 1.739, 23.616], [4.849, 5.24, 23.622], [2.077, 6.988, 21.856], [6.212, 1.742, 22.147], [6.433, 5.701, 15.413], [6.594, 3.612, 17.836], [3.551, 6.988, 23.248], [3.548, 3.488, 23.247], [8.297, 2.458, 14.571], [10.045, 6.987, 21.656], [4.848, 8.738, 23.619], [6.154, 5.454, 20.073], [2.405, 5.238, 23.668], [6.955, 1.738, 15.863], [6.248, 1.513, 19.899], [8.804, 6.989, 23.247], [7.658, 8.745, 23.673], [9.438, 4.854, 17.69], [7.45, 5.305, 18.557], [8.13, 7.308, 18.374], [4.797, 6.989, 21.663], [10.1, 5.237, 23.613], [4.797, 3.489, 21.664], [2.077, 3.49, 21.851], [10.1, 8.734, 23.615], [8.19, 10.136, 17.786], [9.08, 4.254, 14.767], [0.971, 1.961, 20.015], [9.841, 1.428, 14.943], [6.814, 8.748, 17.974], [1.039, 5.021, 20.061], [7.326, 6.992, 21.863], [7.129, 1.666, 17.953], [10.071, 3.6, 19.387], [8.911, 2.11, 18.739], [3.184, 7.678, 18.74], [1.415, 3.4, 18.075], [0.682, 8.742, 19.783], [9.738, 9.577, 15.7], [2.537, 9.742, 12.377], [9.45, 8.194, 12.36], [3.69, 2.144, 18.982], [10.11, 6.781, 19.405], [2.585, 8.992, 16.052], [7.943, 2.294, 12.602], [9.827, 0.119, 19.421], [4.581, 10.405, 15.455], [6.018, 8.382, 16.083], [9.214, 7.193, 15.141], [5.693, 6.581, 17.778], [4.414, 3.988, 16.835], [0.796, 7.273, 16.947], [1.198, 2.777, 14.615], [7.74, 6.352, 13.433]]}, "structure_after_r2SCAN": {"cell_angstrom": [10.5, 10.5, 29.0], "elements": "Si O Si Si Si O O O O Si O O Si O O O O O Si O O Si O O Si Si O Si O Si O O O O Si O O Si O Si O O O Si Si O Si Si Si O Si O O O Si O O O O O O O O Si O O O O O Si O O Hf O Hf O O O O O O Hf O O O Hf Hf O Hf O O Hf Hf Hf O O Hf O Hf O O Hf Hf Hf O Hf O O O Hf O O Hf Hf Hf O O O O O O Hf O O Hf O O O O O O O O O O Hf O O Hf Hf O O O O Sr Ca O O Ca O O Ca Sr O O O Sr O Ca Sr", "tags": "0000100111000100000111001101100111011011100001101100001110011011110010002212121222122121222221112111211221222211221221211221112222211111121111111111111111111111", "positions_angstrom": [[8.664, 9.329, 6.32], [10.185, 8.838, 6.259], [7.684, 6.596, 6.173], [7.259, 2.282, 8.599], [8.723, 9.046, 11.115], [2.057, 10.131, 6.241], [5.978, 1.662, 7.805], [2.605, 5.464, 11.374], [4.21, 7.411, 12.068], [2.812, 2.388, 9.15], [9.453, 3.037, 5.326], [3.985, 9.291, 7.716], [4.941, 5.082, 6.346], [1.856, 10.284, 10.392], [10.035, 4.465, 7.575], [1.264, 8.725, 8.305], [8.048, 9.364, 7.84], [1.68, 3.224, 8.372], [7.469, 8.053, 8.64], [4.643, 9.82, 13.003], [3.557, 7.29, 9.529], [5.275, 8.743, 11.986], [6.226, 5.941, 5.83], [8.746, 0.332, 5.71], [5.268, 4.371, 9.258], [3.844, 6.391, 10.86], [8.416, 2.32, 7.484], [8.513, 1.438, 11.315], [4.204, 3.172, 9.351], [5.539, 1.998, 6.26], [4.389, 0.881, 5.989], [0.148, 5.941, 12.359], [9.863, 9.508, 10.042], [7.742, 1.506, 9.901], [3.386, 0.126, 7.031], [2.282, 2.253, 10.653], [0.439, 4.874, 10.017], [2.026, 5.938, 6.194], [8.221, 10.414, 11.804], [5.589, 6.793, 15.87], [6.767, 3.756, 9.143], [6.88, 1.986, 5.337], [7.811, 8.13, 5.572], [4.512, 8.522, 9.018], [0.859, 4.606, 8.489], [10.097, 1.713, 11.07], [1.078, 1.97, 11.675], [1.22, 8.806, 6.683], [1.085, 4.926, 11.492], [5.087, 5.363, 10.545], [9.922, 4.499, 5.946], [8.8, 5.603, 5.551], [1.813, 5.718, 7.795], [5.887, 7.891, 8.499], [0.428, 7.53, 12.296], [0.951, 3.541, 12.314], [6.722, 8.245, 12.363], [4.932, 5.23, 7.95], [3.539, 5.602, 5.728], [1.15, 7.878, 10.896], [1.508, 1.147, 12.97], [0.9, 5.006, 5.43], [4.925, 9.296, 10.425], [0.93, 9.16, 9.823], [7.907, 8.008, 10.172], [4.032, 6.442, 15.53], [4.967, 3.49, 6.036], [1.839, 7.519, 5.941], [1.374, 8.026, 13.512], [8.409, 1.913, 5.913], [7.998, 6.759, 7.788], [3.024, 1.074, 8.274], [6.227, 5.216, 21.89], [7.338, 3.466, 21.6], [4.726, 0.253, 19.308], [10.06, 10.463, 21.402], [1.377, 5.264, 15.026], [7.669, 1.717, 23.414], [5.662, 0.078, 17.556], [4.86, 1.713, 23.366], [10.059, 3.459, 21.398], [3.562, 10.463, 22.989], [2.992, 10.338, 18.416], [2.09, 10.462, 21.597], [7.34, 10.468, 21.6], [1.801, 8.807, 17.851], [0.975, 1.713, 21.879], [3.741, 5.03, 18.74], [0.977, 8.713, 21.882], [2.418, 8.714, 23.411], [2.417, 1.716, 23.405], [8.814, 3.463, 22.987], [0.976, 5.212, 21.88], [2.662, 3.657, 19.527], [2.956, 1.916, 15.878], [0.665, 0.034, 17.25], [6.227, 8.717, 21.888], [5.802, 8.745, 19.532], [10.048, 5.671, 15.749], [8.75, 4.928, 19.773], [4.811, 10.466, 21.406], [4.654, 6.71, 19.329], [2.212, 7.168, 15.206], [8.814, 10.465, 22.989], [7.671, 5.214, 23.416], [2.064, 1.455, 17.57], [10.112, 1.714, 23.358], [4.861, 5.215, 23.364], [2.089, 6.963, 21.598], [6.224, 1.716, 21.889], [6.449, 5.664, 15.168], [6.624, 3.607, 17.577], [3.563, 6.962, 22.99], [3.56, 3.463, 22.989], [8.248, 2.542, 14.434], [10.057, 6.962, 21.398], [4.86, 8.713, 23.361], [6.179, 5.419, 19.821], [2.418, 5.213, 23.41], [6.881, 1.734, 15.65], [6.26, 1.507, 19.658], [8.816, 6.964, 22.99], [7.67, 8.72, 23.415], [9.474, 4.827, 17.465], [7.484, 5.286, 18.325], [8.167, 7.284, 18.131], [4.809, 6.964, 21.405], [10.112, 5.211, 23.355], [4.809, 3.463, 21.406], [2.09, 3.465, 21.593], [10.112, 8.708, 23.358], [8.216, 10.124, 17.54], [9.078, 4.314, 14.607], [0.993, 1.938, 19.746], [9.775, 1.508, 14.803], [6.856, 8.722, 17.725], [1.063, 5.0, 19.807], [7.339, 6.967, 21.605], [7.138, 1.664, 17.75], [10.097, 3.584, 19.132], [8.931, 2.096, 18.484], [3.224, 7.717, 18.578], [1.465, 3.394, 17.811], [0.693, 8.734, 19.552], [9.702, 9.634, 15.447], [2.554, 9.779, 12.349], [9.468, 8.229, 12.334], [3.725, 2.132, 18.762], [10.144, 6.767, 19.162], [2.684, 8.96, 15.88], [7.925, 2.399, 12.47], [9.849, 0.106, 19.167], [4.67, 10.492, 15.287], [6.068, 8.359, 15.829], [9.233, 7.22, 14.968], [5.735, 6.58, 17.534], [4.441, 3.98, 16.557], [0.85, 7.246, 16.776], [1.177, 2.807, 14.564], [7.793, 6.332, 13.248]]}, "run_times": ["melt and quench of 2 cells with the learned potential PET-MAD, 64 runs (160 atoms): 1,929 to 5,325 s each on 4 vCPUs (AMD EPYC, Intel Xeon).", "r²SCAN relaxation, 127 runs (160 atoms): 106 to 887 s each on 16 vCPUs (AMD EPYC, Intel Xeon).", "HSE06 single point, 4 runs (160 atoms): 398 to 723 s each on 16 vCPUs (AMD EPYC, Intel Xeon)."]}